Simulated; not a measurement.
{"material": "amorphous Y₀.₇Ca₀.₃O₁.₃₅ on GaN", "family": "amorphous insulators on GaN and silicon carbide", "design": {"channel": "GaN", "host": "Y", "guest": "Ca", "share": 0.3, "nitrogen": 0}, "what": "one periodic stack of amorphous Y₀.₇Ca₀.₃O₁.₃₅ and GaN(0001), with two interfaces", "formula": "Ca14Ga120Y32H18N120O71", "method": "Quenched from the melt with the learned potential PET-MAD, and partly relaxed in r²SCAN with the channel's inner planes held. The barriers use this stack's line-up, HSE06 edges for the channel, and dielectric-dependent PBE0 edges for the vibrating glass. The channel is two mirrored halves, whose backs are capped with hydrogen and face each other across a gap.", "check_against_measurements": {"summary": "Barriers for holes were compared with 18 photoemission values from three groups, mostly of simple oxides on GaN. A change of insulator within one group's values was 0.63 eV off, against 1.03 eV for predicting no change, but among the metal oxides alone it was hardly better than predicting no change. Barriers for electrons failed the same check (1.6 eV off, no better than no change), and oxynitrides, the interface's own dipole and the other properties are unchecked.", "properties": {"barrier for holes": {"bar": "missed, with an error in a change of 0.63 eV, where 0.5 was allowed and predicting no change gives 1.03", "least_change_taken_as_resolved": "0.65 eV"}}, "failed": {"barrier for electrons": "an error in a change of 1.63 eV, against a bar of 0.50 and 1.60 for predicting no change"}}, "known_limit": "Against 12 measured cases on GaN and SiC, ten of this method's conduction edges were within about 0.8 eV, as often high as low. MgO's was about 3 eV too low, and that of an oxide of Al and Ti 1.5 eV too high. So a change in the barrier for electrons between insulators was no better than predicting none.", "caveats": ["By our own rule, a cell is partly crystallised if its cations' strongest Bragg peak is over half a perfect crystal's. Glassy ones have 0.15 to 0.4 of it, and some lie between.", "The hybrid's gaps of these glasses can miss those of real films by about 2 eV either way. Silica's is 9.9 eV against a measured 8.9 (Afanas'ev and Stesmans, 2000), and MgO's barriers on GaN are 2.3 eV for holes and 0.1 for electrons, against a measured 1.2 and 2.8 (Supardan and colleagues, 2019)."], "quench_ps": 13.8, "partly_crystallised": false, "strongest_bragg_peak_of_the_cations": 0.23, "barriers_ev": {"electrons": 1.976, "holes": 0.407}, "r2scan_gap_at_one_k_point_ev": 1.71, "largest_force_left_ev_angstrom": 0.053, "structure_from_learned_potential": {"lattice_angstrom": [[9.567, 5.524, 0.0], [-9.567, 5.524, 0.0], [0.0, 0.0, 48.612]], "sites_fractional": [["Ga", 0.0004, 0.4993, 0.5793], ["Ga", 0.1681, 0.8325, 0.5764], ["Ga", 0.997, 0.9989, 0.5788], ["Ga", 0.1675, 0.333, 0.5703], ["Ga", 0.3311, 0.6623, 0.5772], ["Ga", 0.3362, 0.1724, 0.5794], ["Ga", 0.5058, 0.4999, 0.5783], ["Ga", 0.6704, 0.838, 0.5789], ["Ga", 0.5014, 0.0004, 0.5702], ["Ga", 0.6664, 0.3304, 0.5802], ["Ga", 0.8336, 0.6665, 0.5704], ["Ga", 0.8377, 0.1658, 0.5795], ["N", 0.1655, 0.6643, 0.5637], ["N", 0.3347, 0.0039, 0.564], ["N", 0.1662, 0.1641, 0.5642], ["N", 0.3378, 0.4985, 0.5635], ["N", 0.4995, 0.831, 0.564], ["N", 0.5032, 0.3328, 0.5644], ["N", 0.668, 0.6708, 0.5637], ["N", 0.8343, 0.0009, 0.5639], ["N", 0.6713, 0.1673, 0.5645], ["N", 0.8322, 0.4972, 0.5647], ["N", 0.0015, 0.8346, 0.5636], ["N", 0.0002, 0.3343, 0.5639], ["Ga", 0.1661, 0.6657, 0.524], ["Ga", 0.3323, 0.001, 0.5232], ["Ga", 0.1667, 0.1646, 0.5235], ["Ga", 0.3354, 0.501, 0.5231], ["Ga", 0.5003, 0.8316, 0.5233], ["Ga", 0.5006, 0.3331, 0.5245], ["Ga", 0.6653, 0.6673, 0.5233], ["Ga", 0.8335, 0.0003, 0.5243], ["Ga", 0.6694, 0.1689, 0.5236], ["Ga", 0.8331, 0.4978, 0.5237], ["Ga", 0.0013, 0.835, 0.5231], ["Ga", 0.9984, 0.3334, 0.5234], ["N", 0.0, 0.5, 0.5106], ["N", 0.1667, 0.8333, 0.5106], ["N", 0.0, 0.0, 0.5106], ["N", 0.1667, 0.3333, 0.5106], ["N", 0.3333, 0.6667, 0.5106], ["N", 0.3333, 0.1667, 0.5106], ["N", 0.5, 0.5, 0.5106], ["N", 0.6667, 0.8333, 0.5106], ["N", 0.5, 0.0, 0.5106], ["N", 0.6667, 0.3333, 0.5106], ["N", 0.8333, 0.6667, 0.5106], ["N", 0.8333, 0.1667, 0.5106], ["Ga", 0.0, 0.5, 0.4703], ["Ga", 0.1667, 0.8333, 0.4703], ["Ga", 0.0, 0.0, 0.4703], ["Ga", 0.1667, 0.3333, 0.4703], ["Ga", 0.3333, 0.6667, 0.4703], ["Ga", 0.3333, 0.1667, 0.4703], ["Ga", 0.5, 0.5, 0.4703], ["Ga", 0.6667, 0.8333, 0.4703], ["Ga", 0.5, 0.0, 0.4703], ["Ga", 0.6667, 0.3333, 0.4703], ["Ga", 0.8333, 0.6667, 0.4703], ["Ga", 0.8333, 0.1667, 0.4703], ["N", 0.1667, 0.6667, 0.4572], ["N", 0.3333, 1.0, 0.4572], ["N", 0.1667, 0.1667, 0.4572], ["N", 0.3333, 0.5, 0.4572], ["N", 0.5, 0.8333, 0.4572], ["N", 0.5, 0.3333, 0.4572], ["N", 0.6667, 0.6667, 0.4572], ["N", 0.8333, 1.0, 0.4572], ["N", 0.6667, 0.1667, 0.4572], ["N", 0.8333, 0.5, 0.4572], ["N", 0.0, 0.8333, 0.4572], ["N", 1.0, 0.3333, 0.4572], ["Ga", 0.1667, 0.6667, 0.4169], ["Ga", 0.3333, 1.0, 0.4169], ["Ga", 0.1667, 0.1667, 0.4169], ["Ga", 0.3333, 0.5, 0.4169], ["Ga", 0.5, 0.8333, 0.4169], ["Ga", 0.5, 0.3333, 0.4169], ["Ga", 0.6667, 0.6667, 0.4169], ["Ga", 0.8333, 1.0, 0.4169], ["Ga", 0.6667, 0.1667, 0.4169], ["Ga", 0.8333, 0.5, 0.4169], ["Ga", 0.0, 0.8333, 0.4169], ["Ga", 1.0, 0.3333, 0.4169], ["N", 0.0, 0.5, 0.4037], ["N", 0.1667, 0.8333, 0.4037], ["N", 0.0, 0.0, 0.4037], ["N", 0.1667, 0.3333, 0.4037], ["N", 0.3333, 0.6667, 0.4037], ["N", 0.3333, 0.1667, 0.4037], ["N", 0.5, 0.5, 0.4037], ["N", 0.6667, 0.8333, 0.4037], ["N", 0.5, 0.0, 0.4037], ["N", 0.6667, 0.3333, 0.4037], ["N", 0.8333, 0.6667, 0.4037], ["N", 0.8333, 0.1667, 0.4037], ["Ga", 0.0, 0.5, 0.3635], ["Ga", 0.1667, 0.8333, 0.3635], ["Ga", 0.0, 0.0, 0.3635], ["Ga", 0.1667, 0.3333, 0.3635], ["Ga", 0.3333, 0.6667, 0.3635], ["Ga", 0.3333, 0.1667, 0.3635], ["Ga", 0.5, 0.5, 0.3635], ["Ga", 0.6667, 0.8333, 0.3635], ["Ga", 0.5, 0.0, 0.3635], ["Ga", 0.6667, 0.3333, 0.3635], ["Ga", 0.8333, 0.6667, 0.3635], ["Ga", 0.8333, 0.1667, 0.3635], ["N", 0.1667, 0.6667, 0.3503], ["N", 0.3333, 1.0, 0.3503], ["N", 0.1667, 0.1667, 0.3503], ["N", 0.3333, 0.5, 0.3503], ["N", 0.5, 0.8333, 0.3503], ["N", 0.5, 0.3333, 0.3503], ["N", 0.6667, 0.6667, 0.3503], ["N", 0.8333, 1.0, 0.3503], ["N", 0.6667, 0.1667, 0.3503], ["N", 0.8333, 0.5, 0.3503], ["N", 0.0, 0.8333, 0.3503], ["N", 1.0, 0.3333, 0.3503], ["H", 0.3333, 1.0, 0.3293], ["H", 0.1667, 0.1667, 0.3293], ["H", 0.3333, 0.5, 0.3293], ["H", 0.5, 0.8333, 0.3293], ["H", 0.6667, 0.6667, 0.3293], ["H", 0.6667, 0.1667, 0.3293], ["H", 0.8333, 0.5, 0.3293], ["H", 0.0, 0.8333, 0.3293], ["H", 1.0, 0.3333, 0.3293], ["Ga", 0.0051, 0.5048, 0.9988], ["Ga", 0.1721, 0.842, 0.9981], ["Ga", 0.9976, 0.9966, 0.9989], ["Ga", 0.1656, 0.3311, 0.0076], ["Ga", 0.3329, 0.6679, 0.9963], ["Ga", 0.3409, 0.1753, 0.9991], ["Ga", 0.5053, 0.5005, 0.9975], ["Ga", 0.6723, 0.8391, 0.0004], ["Ga", 0.5014, 0.0027, 0.0078], ["Ga", 0.6737, 0.3383, 0.9994], ["Ga", 0.8456, 0.6682, 0.9991], ["Ga", 0.8349, 0.166, 0.9978], ["N", 0.1724, 0.673, 0.0121], ["N", 0.3372, 0.0079, 0.0139], ["N", 0.1681, 0.1648, 0.0133], ["N", 0.336, 0.5014, 0.0113], ["N", 0.499, 0.8322, 0.0127], ["N", 0.5068, 0.3388, 0.0131], ["N", 0.6707, 0.6681, 0.0118], ["N", 0.837, 0.0048, 0.0136], ["N", 0.6711, 0.1687, 0.0132], ["N", 0.839, 0.5005, 0.0137], ["N", 0.0059, 0.837, 0.0135], ["N", 0.9993, 0.3334, 0.0132], ["Ga", 0.1675, 0.6679, 0.0523], ["Ga", 0.3314, 0.0004, 0.0542], ["Ga", 0.1664, 0.1639, 0.0539], ["Ga", 0.3363, 0.5026, 0.0533], ["Ga", 0.4997, 0.831, 0.0538], ["Ga", 0.5012, 0.3344, 0.0529], ["Ga", 0.6679, 0.6664, 0.0524], ["Ga", 0.8344, 0.0011, 0.0532], ["Ga", 0.6694, 0.1692, 0.054], ["Ga", 0.8343, 0.5007, 0.0532], ["Ga", 0.0005, 0.8333, 0.0531], ["Ga", 0.9977, 0.3335, 0.0539], ["N", 0.0, 0.5, 0.0666], ["N", 0.1667, 0.8333, 0.0666], ["N", 0.0, 0.0, 0.0666], ["N", 0.1667, 0.3333, 0.0666], ["N", 0.3333, 0.6667, 0.0666], ["N", 0.3333, 0.1667, 0.0666], ["N", 0.5, 0.5, 0.0666], ["N", 0.6667, 0.8333, 0.0666], ["N", 0.5, 0.0, 0.0666], ["N", 0.6667, 0.3333, 0.0666], ["N", 0.8333, 0.6667, 0.0666], ["N", 0.8333, 0.1667, 0.0666], ["Ga", 0.0, 0.5, 0.1069], ["Ga", 0.1667, 0.8333, 0.1069], ["Ga", 0.0, 0.0, 0.1069], ["Ga", 0.1667, 0.3333, 0.1069], ["Ga", 0.3333, 0.6667, 0.1069], ["Ga", 0.3333, 0.1667, 0.1069], ["Ga", 0.5, 0.5, 0.1069], ["Ga", 0.6667, 0.8333, 0.1069], ["Ga", 0.5, 0.0, 0.1069], ["Ga", 0.6667, 0.3333, 0.1069], ["Ga", 0.8333, 0.6667, 0.1069], ["Ga", 0.8333, 0.1667, 0.1069], ["N", 0.1667, 0.6667, 0.12], ["N", 0.3333, 1.0, 0.12], ["N", 0.1667, 0.1667, 0.12], ["N", 0.3333, 0.5, 0.12], ["N", 0.5, 0.8333, 0.12], ["N", 0.5, 0.3333, 0.12], ["N", 0.6667, 0.6667, 0.12], ["N", 0.8333, 1.0, 0.12], ["N", 0.6667, 0.1667, 0.12], ["N", 0.8333, 0.5, 0.12], ["N", 0.0, 0.8333, 0.12], ["N", 1.0, 0.3333, 0.12], ["Ga", 0.1667, 0.6667, 0.1603], ["Ga", 0.3333, 1.0, 0.1603], ["Ga", 0.1667, 0.1667, 0.1603], ["Ga", 0.3333, 0.5, 0.1603], ["Ga", 0.5, 0.8333, 0.1603], ["Ga", 0.5, 0.3333, 0.1603], ["Ga", 0.6667, 0.6667, 0.1603], ["Ga", 0.8333, 1.0, 0.1603], ["Ga", 0.6667, 0.1667, 0.1603], ["Ga", 0.8333, 0.5, 0.1603], ["Ga", 0.0, 0.8333, 0.1603], ["Ga", 1.0, 0.3333, 0.1603], ["N", 0.0, 0.5, 0.1734], ["N", 0.1667, 0.8333, 0.1734], ["N", 0.0, 0.0, 0.1734], ["N", 0.1667, 0.3333, 0.1734], ["N", 0.3333, 0.6667, 0.1734], ["N", 0.3333, 0.1667, 0.1734], ["N", 0.5, 0.5, 0.1734], ["N", 0.6667, 0.8333, 0.1734], ["N", 0.5, 0.0, 0.1734], ["N", 0.6667, 0.3333, 0.1734], ["N", 0.8333, 0.6667, 0.1734], ["N", 0.8333, 0.1667, 0.1734], ["Ga", 0.0, 0.5, 0.2137], ["Ga", 0.1667, 0.8333, 0.2137], ["Ga", 0.0, 0.0, 0.2137], ["Ga", 0.1667, 0.3333, 0.2137], ["Ga", 0.3333, 0.6667, 0.2137], ["Ga", 0.3333, 0.1667, 0.2137], ["Ga", 0.5, 0.5, 0.2137], ["Ga", 0.6667, 0.8333, 0.2137], ["Ga", 0.5, 0.0, 0.2137], ["Ga", 0.6667, 0.3333, 0.2137], ["Ga", 0.8333, 0.6667, 0.2137], ["Ga", 0.8333, 0.1667, 0.2137], ["N", 0.1667, 0.6667, 0.2269], ["N", 0.3333, 1.0, 0.2269], ["N", 0.1667, 0.1667, 0.2269], ["N", 0.3333, 0.5, 0.2269], ["N", 0.5, 0.8333, 0.2269], ["N", 0.5, 0.3333, 0.2269], ["N", 0.6667, 0.6667, 0.2269], ["N", 0.8333, 1.0, 0.2269], ["N", 0.6667, 0.1667, 0.2269], ["N", 0.8333, 0.5, 0.2269], ["N", 0.0, 0.8333, 0.2269], ["N", 1.0, 0.3333, 0.2269], ["H", 0.3333, 1.0, 0.2479], ["H", 0.1667, 0.1667, 0.2479], ["H", 0.3333, 0.5, 0.2479], ["H", 0.5, 0.8333, 0.2479], ["H", 0.6667, 0.6667, 0.2479], ["H", 0.6667, 0.1667, 0.2479], ["H", 0.8333, 0.5, 0.2479], ["H", 0.0, 0.8333, 0.2479], ["H", 1.0, 0.3333, 0.2479], ["O", 0.9941, 0.4923, 0.6163], ["Y", 0.8447, 0.3191, 0.6471], ["O", 0.6796, 0.5503, 0.9089], ["O", 0.3619, 0.4854, 0.894], ["O", 0.3256, 0.6418, 0.6138], ["O", 0.4134, 0.5035, 0.7739], ["O", 0.5112, 0.7467, 0.8513], ["O", 0.7819, 0.2724, 0.7263], ["O", 0.514, 0.429, 0.7274], ["O", 0.3847, 0.1566, 0.6705], ["O", 0.1175, 0.1646, 0.8535], ["O", 0.9815, 0.7365, 0.8077], ["O", 0.6854, 0.075, 0.6642], ["Ca", 0.1613, 0.6956, 0.9369], ["Y", 0.0713, 0.3055, 0.883], ["Y", 0.5376, 0.3276, 0.9327], ["O", 0.1178, 0.3236, 0.7658], ["O", 0.9929, 0.9897, 0.6157], ["Y", 0.2254, 0.6994, 0.7035], ["O", 0.985, 0.2684, 0.6756], ["O", 0.0226, 0.4998, 0.962], ["Y", 0.7048, 0.6897, 0.9441], ["O", 0.3552, 0.6243, 0.7222], ["O", 0.3403, 0.6649, 0.9584], ["Y", 0.1693, 0.6719, 0.6392], ["Y", 0.2391, 0.5662, 0.7627], ["Y", 0.832, 0.0032, 0.6454], ["Y", 0.1773, 0.0403, 0.9373], ["Y", 0.5238, 0.3493, 0.6443], ["O", 0.0703, 0.4966, 0.9032], ["O", 0.0362, 0.5654, 0.6741], ["Ca", 0.2897, 0.6407, 0.8782], ["Ca", 0.8208, 0.3616, 0.7706], ["O", 0.4218, 0.0315, 0.798], ["Ca", 0.7412, 0.9518, 0.8651], ["O", 0.3757, 0.7462, 0.6655], ["O", 0.1876, 0.2332, 0.7146], ["Y", 0.64, 0.5518, 0.762], ["O", 0.6233, 0.9808, 0.7612], ["Ca", 0.6878, 0.0446, 0.714], ["O", 0.7035, 0.7398, 0.7367], ["Y", 0.4557, 0.9811, 0.666], ["O", 0.1503, 0.4435, 0.8398], ["Ca", 0.0088, 0.9293, 0.8324], ["O", 0.5304, 0.4753, 0.8427], ["O", 0.8287, 0.5444, 0.7475], ["Y", 0.0842, 0.5985, 0.827], ["Y", 0.7123, 0.2503, 0.866], ["O", 0.9951, 0.9962, 0.9617], ["Y", 0.4216, 0.9701, 0.756], ["O", 0.4618, 0.9902, 0.7092], ["Y", 0.7637, 0.5884, 0.8255], ["Y", 0.8764, 0.8705, 0.7061], ["O", 0.6662, 0.3123, 0.6171], ["Y", 0.3055, 0.2911, 0.753], ["O", 0.0365, 0.5337, 0.7852], ["O", 0.8592, 0.1732, 0.6162], ["O", 0.348, 0.2036, 0.9622], ["O", 0.3475, 0.7052, 0.8005], ["Ca", 0.3461, 0.2817, 0.8717], ["Y", 0.1675, 0.9953, 0.6407], ["O", 0.8322, 0.1739, 0.9603], ["O", 0.0275, 0.0124, 0.672], ["Y", 0.0272, 0.7137, 0.7631], ["Ca", 0.5174, 0.8537, 0.9362], ["O", 0.2759, 0.2259, 0.7994], ["Ca", 0.196, 0.2822, 0.6713], ["O", 0.8762, 0.0349, 0.7312], ["O", 0.6848, 0.3333, 0.9622], ["O", 0.4331, 0.4768, 0.6675], ["O", 0.865, 0.487, 0.8492], ["Y", 0.4616, 0.5998, 0.8148], ["O", 0.1142, 0.2213, 0.9199], ["Y", 0.4489, 0.8993, 0.827], ["O", 0.3664, 0.1309, 0.7429], ["Y", 0.8776, 0.4851, 0.7066], ["O", 0.1011, 0.8601, 0.9031], ["O", 0.6855, 0.2959, 0.9068], ["O", 0.6787, 0.8559, 0.9633], ["O", 0.2365, 0.7711, 0.7485], ["Y", 0.462, 0.2291, 0.8125], ["Ca", 0.2155, 0.0201, 0.7063], ["Y", 0.5028, 0.6702, 0.6407], ["O", 0.5085, 0.5024, 0.9588], ["O", 0.8487, 0.172, 0.8887], ["Ca", 0.2848, 0.4426, 0.9387], ["O", 0.2157, 0.8651, 0.6695], ["Ca", 0.5401, 0.2508, 0.71], ["O", 0.245, 0.7949, 0.8499], ["Y", 0.1004, 0.2461, 0.8111], ["O", 0.1758, 0.8392, 0.6134], ["O", 0.8153, 0.7512, 0.858], ["Y", 0.5857, 0.6297, 0.8798], ["Y", 0.7665, 0.9155, 0.7712], ["O", 0.8635, 0.6683, 0.962], ["O", 0.0248, 0.8153, 0.7228], ["O", 0.4597, 0.1559, 0.8541], ["Y", 0.861, 0.3478, 0.9355], ["O", 0.5331, 0.5151, 0.6148], ["O", 0.3581, 0.1571, 0.9073], ["Y", 0.3071, 0.9604, 0.8842], ["O", 0.6912, 0.7903, 0.6762], ["O", 0.9266, 0.0324, 0.8037], ["Ca", 0.8772, 0.0472, 0.9323], ["O", 0.3311, 0.1826, 0.6166], ["Y", 0.0113, 0.2705, 0.7228], ["Ca", 0.9072, 0.653, 0.8892], ["O", 0.6784, 0.8239, 0.9077], ["O", 0.678, 0.7027, 0.7974], ["O", 0.7041, 0.3808, 0.6748], ["O", 0.655, 0.0611, 0.8423], ["O", 0.209, 0.8836, 0.9619], ["O", 0.3594, 0.8266, 0.9058], ["Y", 0.5215, 0.6097, 0.7053], ["O", 0.0665, 0.5013, 0.7271], ["O", 0.658, 0.402, 0.7942], ["O", 0.6672, 0.8468, 0.616]]}, "structure_after_r2scan": {"lattice_angstrom": [[9.567, 5.524, 0.0], [-9.567, 5.524, 0.0], [0.0, 0.0, 48.612]], "sites_fractional": [["Ga", 0.9975, 0.497, 0.5791], ["Ga", 0.166, 0.8305, 0.5769], ["Ga", 0.995, 0.9987, 0.5793], ["Ga", 0.1663, 0.3324, 0.5708], ["Ga", 0.3289, 0.6618, 0.5776], ["Ga", 0.3331, 0.1697, 0.5795], ["Ga", 0.5035, 0.4982, 0.5787], ["Ga", 0.668, 0.8361, 0.5797], ["Ga", 0.5004, 0.9998, 0.5707], ["Ga", 0.6632, 0.329, 0.5804], ["Ga", 0.832, 0.6657, 0.571], ["Ga", 0.8346, 0.1639, 0.5796], ["N", 0.1633, 0.6628, 0.5637], ["N", 0.3328, 0.0017, 0.5642], ["N", 0.1643, 0.1634, 0.5641], ["N", 0.3362, 0.4983, 0.5637], ["N", 0.498, 0.8303, 0.5642], ["N", 0.5003, 0.3312, 0.5644], ["N", 0.6661, 0.6691, 0.564], ["N", 0.8315, 0.999, 0.5642], ["N", 0.6694, 0.1667, 0.5643], ["N", 0.8298, 0.4963, 0.5646], ["N", 1.0, 0.834, 0.5639], ["N", 0.9984, 0.3321, 0.564], ["Ga", 0.1659, 0.6657, 0.5242], ["Ga", 0.3322, 0.0008, 0.5236], ["Ga", 0.1663, 0.1646, 0.5237], ["Ga", 0.3353, 0.5009, 0.5235], ["Ga", 0.5002, 0.8316, 0.5237], ["Ga", 0.5003, 0.333, 0.5248], ["Ga", 0.6652, 0.6673, 0.5237], ["Ga", 0.833, 1.0, 0.5247], ["Ga", 0.6691, 0.1687, 0.5239], ["Ga", 0.8327, 0.4978, 0.5239], ["Ga", 0.001, 0.8349, 0.5235], ["Ga", 0.9983, 0.3331, 0.5237], ["N", 0.0, 0.5, 0.5106], ["N", 0.1667, 0.8333, 0.5106], ["N", 0.0, 0.0, 0.5106], ["N", 0.1667, 0.3333, 0.5106], ["N", 0.3333, 0.6667, 0.5106], ["N", 0.3333, 0.1667, 0.5106], ["N", 0.5, 0.5, 0.5106], ["N", 0.6667, 0.8333, 0.5106], ["N", 0.5, 0.0, 0.5106], ["N", 0.6667, 0.3333, 0.5106], ["N", 0.8333, 0.6667, 0.5106], ["N", 0.8333, 0.1667, 0.5106], ["Ga", 0.0, 0.5, 0.4703], ["Ga", 0.1667, 0.8333, 0.4703], ["Ga", 0.0, 0.0, 0.4703], ["Ga", 0.1667, 0.3333, 0.4703], ["Ga", 0.3333, 0.6667, 0.4703], ["Ga", 0.3333, 0.1667, 0.4703], ["Ga", 0.5, 0.5, 0.4703], ["Ga", 0.6667, 0.8333, 0.4703], ["Ga", 0.5, 0.0, 0.4703], ["Ga", 0.6667, 0.3333, 0.4703], ["Ga", 0.8333, 0.6667, 0.4703], ["Ga", 0.8333, 0.1667, 0.4703], ["N", 0.1667, 0.6667, 0.4572], ["N", 0.3333, 1.0, 0.4572], ["N", 0.1667, 0.1667, 0.4572], ["N", 0.3333, 0.5, 0.4572], ["N", 0.5, 0.8333, 0.4572], ["N", 0.5, 0.3333, 0.4572], ["N", 0.6667, 0.6667, 0.4572], ["N", 0.8333, 1.0, 0.4572], ["N", 0.6667, 0.1667, 0.4572], ["N", 0.8333, 0.5, 0.4572], ["N", 0.0, 0.8333, 0.4572], ["N", 1.0, 0.3333, 0.4572], ["Ga", 0.1667, 0.6667, 0.4169], ["Ga", 0.3333, 1.0, 0.4169], ["Ga", 0.1667, 0.1667, 0.4169], ["Ga", 0.3333, 0.5, 0.4169], ["Ga", 0.5, 0.8333, 0.4169], ["Ga", 0.5, 0.3333, 0.4169], ["Ga", 0.6667, 0.6667, 0.4169], ["Ga", 0.8333, 1.0, 0.4169], ["Ga", 0.6667, 0.1667, 0.4169], ["Ga", 0.8333, 0.5, 0.4169], ["Ga", 0.0, 0.8333, 0.4169], ["Ga", 1.0, 0.3333, 0.4169], ["N", 0.0, 0.5, 0.4037], ["N", 0.1667, 0.8333, 0.4037], ["N", 0.0, 0.0, 0.4037], ["N", 0.1667, 0.3333, 0.4037], ["N", 0.3333, 0.6667, 0.4037], ["N", 0.3333, 0.1667, 0.4037], ["N", 0.5, 0.5, 0.4037], ["N", 0.6667, 0.8333, 0.4037], ["N", 0.5, 0.0, 0.4037], ["N", 0.6667, 0.3333, 0.4037], ["N", 0.8333, 0.6667, 0.4037], ["N", 0.8333, 0.1667, 0.4037], ["Ga", 0.0, 0.5, 0.3635], ["Ga", 0.1667, 0.8333, 0.3635], ["Ga", 0.0, 0.0, 0.3635], ["Ga", 0.1667, 0.3333, 0.3635], ["Ga", 0.3333, 0.6667, 0.3635], ["Ga", 0.3333, 0.1667, 0.3635], ["Ga", 0.5, 0.5, 0.3635], ["Ga", 0.6667, 0.8333, 0.3635], ["Ga", 0.5, 0.0, 0.3635], ["Ga", 0.6667, 0.3333, 0.3635], ["Ga", 0.8333, 0.6667, 0.3635], ["Ga", 0.8333, 0.1667, 0.3635], ["N", 0.1667, 0.6667, 0.3503], ["N", 0.3333, 1.0, 0.3503], ["N", 0.1667, 0.1667, 0.3503], ["N", 0.3333, 0.5, 0.3503], ["N", 0.5, 0.8333, 0.3503], ["N", 0.5, 0.3333, 0.3503], ["N", 0.6667, 0.6667, 0.3503], ["N", 0.8333, 1.0, 0.3503], ["N", 0.6667, 0.1667, 0.3503], ["N", 0.8333, 0.5, 0.3503], ["N", 0.0, 0.8333, 0.3503], ["N", 1.0, 0.3333, 0.3503], ["H", 0.3333, 1.0, 0.3293], ["H", 0.1667, 0.1667, 0.3293], ["H", 0.3333, 0.5, 0.3293], ["H", 0.5, 0.8333, 0.3293], ["H", 0.6667, 0.6667, 0.3293], ["H", 0.6667, 0.1667, 0.3293], ["H", 0.8333, 0.5, 0.3293], ["H", 0.0, 0.8333, 0.3293], ["H", 1.0, 0.3333, 0.3293], ["Ga", 0.0002, 0.5023, 0.9989], ["Ga", 0.1693, 0.8397, 0.9985], ["Ga", 0.9951, 0.9954, 0.9994], ["Ga", 0.1644, 0.3306, 0.0079], ["Ga", 0.3283, 0.6644, 0.9965], ["Ga", 0.3369, 0.1728, 0.999], ["Ga", 0.5004, 0.4977, 0.9975], ["Ga", 0.6691, 0.8373, 0.9998], ["Ga", 0.4995, 0.0019, 0.0073], ["Ga", 0.6695, 0.3365, 0.9991], ["Ga", 0.8413, 0.6675, 0.9988], ["Ga", 0.8328, 0.1647, 0.9983], ["N", 0.1684, 0.6701, 0.0122], ["N", 0.335, 0.0063, 0.0139], ["N", 0.1656, 0.1638, 0.0136], ["N", 0.3341, 0.5007, 0.0121], ["N", 0.4961, 0.8308, 0.0125], ["N", 0.5029, 0.3364, 0.0131], ["N", 0.6672, 0.6667, 0.0118], ["N", 0.8333, 0.0024, 0.0137], ["N", 0.6691, 0.1681, 0.0134], ["N", 0.8349, 0.4995, 0.0136], ["N", 0.0029, 0.835, 0.0136], ["N", 0.9977, 0.3326, 0.0133], ["Ga", 0.1669, 0.6675, 0.0522], ["Ga", 0.3312, 0.0004, 0.0539], ["Ga", 0.1662, 0.1638, 0.0539], ["Ga", 0.3362, 0.5025, 0.0533], ["Ga", 0.4994, 0.831, 0.0534], ["Ga", 0.5008, 0.3342, 0.0528], ["Ga", 0.6674, 0.6662, 0.0522], ["Ga", 0.8336, 0.0005, 0.0531], ["Ga", 0.669, 0.1691, 0.0537], ["Ga", 0.8336, 0.5007, 0.053], ["Ga", 0.9999, 0.8328, 0.053], ["Ga", 0.9974, 0.3335, 0.0538], ["N", 0.0, 0.5, 0.0666], ["N", 0.1667, 0.8333, 0.0666], ["N", 0.0, 0.0, 0.0666], ["N", 0.1667, 0.3333, 0.0666], ["N", 0.3333, 0.6667, 0.0666], ["N", 0.3333, 0.1667, 0.0666], ["N", 0.5, 0.5, 0.0666], ["N", 0.6667, 0.8333, 0.0666], ["N", 0.5, 0.0, 0.0666], ["N", 0.6667, 0.3333, 0.0666], ["N", 0.8333, 0.6667, 0.0666], ["N", 0.8333, 0.1667, 0.0666], ["Ga", 0.0, 0.5, 0.1069], ["Ga", 0.1667, 0.8333, 0.1069], ["Ga", 0.0, 0.0, 0.1069], ["Ga", 0.1667, 0.3333, 0.1069], ["Ga", 0.3333, 0.6667, 0.1069], ["Ga", 0.3333, 0.1667, 0.1069], ["Ga", 0.5, 0.5, 0.1069], ["Ga", 0.6667, 0.8333, 0.1069], ["Ga", 0.5, 0.0, 0.1069], ["Ga", 0.6667, 0.3333, 0.1069], ["Ga", 0.8333, 0.6667, 0.1069], ["Ga", 0.8333, 0.1667, 0.1069], ["N", 0.1667, 0.6667, 0.12], ["N", 0.3333, 1.0, 0.12], ["N", 0.1667, 0.1667, 0.12], ["N", 0.3333, 0.5, 0.12], ["N", 0.5, 0.8333, 0.12], ["N", 0.5, 0.3333, 0.12], ["N", 0.6667, 0.6667, 0.12], ["N", 0.8333, 1.0, 0.12], ["N", 0.6667, 0.1667, 0.12], ["N", 0.8333, 0.5, 0.12], ["N", 0.0, 0.8333, 0.12], ["N", 1.0, 0.3333, 0.12], ["Ga", 0.1667, 0.6667, 0.1603], ["Ga", 0.3333, 1.0, 0.1603], ["Ga", 0.1667, 0.1667, 0.1603], ["Ga", 0.3333, 0.5, 0.1603], ["Ga", 0.5, 0.8333, 0.1603], ["Ga", 0.5, 0.3333, 0.1603], ["Ga", 0.6667, 0.6667, 0.1603], ["Ga", 0.8333, 1.0, 0.1603], ["Ga", 0.6667, 0.1667, 0.1603], ["Ga", 0.8333, 0.5, 0.1603], ["Ga", 0.0, 0.8333, 0.1603], ["Ga", 1.0, 0.3333, 0.1603], ["N", 0.0, 0.5, 0.1734], ["N", 0.1667, 0.8333, 0.1734], ["N", 0.0, 0.0, 0.1734], ["N", 0.1667, 0.3333, 0.1734], ["N", 0.3333, 0.6667, 0.1734], ["N", 0.3333, 0.1667, 0.1734], ["N", 0.5, 0.5, 0.1734], ["N", 0.6667, 0.8333, 0.1734], ["N", 0.5, 0.0, 0.1734], ["N", 0.6667, 0.3333, 0.1734], ["N", 0.8333, 0.6667, 0.1734], ["N", 0.8333, 0.1667, 0.1734], ["Ga", 0.0, 0.5, 0.2137], ["Ga", 0.1667, 0.8333, 0.2137], ["Ga", 0.0, 0.0, 0.2137], ["Ga", 0.1667, 0.3333, 0.2137], ["Ga", 0.3333, 0.6667, 0.2137], ["Ga", 0.3333, 0.1667, 0.2137], ["Ga", 0.5, 0.5, 0.2137], ["Ga", 0.6667, 0.8333, 0.2137], ["Ga", 0.5, 0.0, 0.2137], ["Ga", 0.6667, 0.3333, 0.2137], ["Ga", 0.8333, 0.6667, 0.2137], ["Ga", 0.8333, 0.1667, 0.2137], ["N", 0.1667, 0.6667, 0.2269], ["N", 0.3333, 1.0, 0.2269], ["N", 0.1667, 0.1667, 0.2269], ["N", 0.3333, 0.5, 0.2269], ["N", 0.5, 0.8333, 0.2269], ["N", 0.5, 0.3333, 0.2269], ["N", 0.6667, 0.6667, 0.2269], ["N", 0.8333, 1.0, 0.2269], ["N", 0.6667, 0.1667, 0.2269], ["N", 0.8333, 0.5, 0.2269], ["N", 0.0, 0.8333, 0.2269], ["N", 1.0, 0.3333, 0.2269], ["H", 0.3333, 1.0, 0.2479], ["H", 0.1667, 0.1667, 0.2479], ["H", 0.3333, 0.5, 0.2479], ["H", 0.5, 0.8333, 0.2479], ["H", 0.6667, 0.6667, 0.2479], ["H", 0.6667, 0.1667, 0.2479], ["H", 0.8333, 0.5, 0.2479], ["H", 0.0, 0.8333, 0.2479], ["H", 1.0, 0.3333, 0.2479], ["O", 0.9839, 0.4851, 0.6159], ["Y", 0.8323, 0.3137, 0.6469], ["O", 0.6642, 0.5355, 0.9087], ["O", 0.3459, 0.4662, 0.8938], ["O", 0.3187, 0.6415, 0.6142], ["O", 0.3857, 0.48, 0.7738], ["O", 0.4864, 0.7218, 0.8509], ["O", 0.7569, 0.247, 0.7259], ["O", 0.485, 0.4049, 0.7272], ["O", 0.3582, 0.1363, 0.6704], ["O", 0.0886, 0.1366, 0.8529], ["O", 0.9556, 0.7116, 0.8072], ["O", 0.6584, 0.0517, 0.664], ["Ca", 0.145, 0.687, 0.937], ["Y", 0.0431, 0.2764, 0.8819], ["Y", 0.5209, 0.3163, 0.9324], ["O", 0.0866, 0.296, 0.7655], ["O", 0.9889, 0.9918, 0.6161], ["Y", 0.1984, 0.6723, 0.704], ["O", 0.9553, 0.2331, 0.6741], ["O", 0.0054, 0.4917, 0.9621], ["Y", 0.6872, 0.6756, 0.9431], ["O", 0.3221, 0.5915, 0.7225], ["O", 0.3244, 0.653, 0.9588], ["Y", 0.1544, 0.6592, 0.6398], ["Y", 0.208, 0.5378, 0.763], ["Y", 0.8242, 0.0046, 0.6464], ["Y", 0.1635, 0.0291, 0.937], ["Y", 0.5051, 0.3343, 0.6443], ["O", 0.0672, 0.4668, 0.9064], ["O", 0.0101, 0.5353, 0.6732], ["Ca", 0.2669, 0.6167, 0.8782], ["Ca", 0.7923, 0.337, 0.77], ["O", 0.3917, 0.0014, 0.7985], ["Ca", 0.7148, 0.9307, 0.8655], ["O", 0.3553, 0.7252, 0.6671], ["O", 0.1601, 0.2105, 0.7147], ["Y", 0.6124, 0.5269, 0.7616], ["O", 0.5928, 0.9516, 0.7612], ["Ca", 0.6605, 0.0189, 0.7135], ["O", 0.6759, 0.7148, 0.7364], ["Y", 0.4319, 0.9592, 0.6666], ["O", 0.1116, 0.4104, 0.8404], ["Ca", 0.9794, 0.9042, 0.8314], ["O", 0.5084, 0.4547, 0.8425], ["O", 0.7998, 0.5183, 0.747], ["Y", 0.0618, 0.5749, 0.8261], ["Y", 0.6825, 0.2291, 0.8664], ["O", 0.9882, 0.9948, 0.9626], ["Y", 0.394, 0.9478, 0.756], ["O", 0.437, 0.9718, 0.7096], ["Y", 0.7385, 0.5628, 0.8249], ["Y", 0.8484, 0.8444, 0.7057], ["O", 0.6559, 0.3071, 0.6171], ["Y", 0.2781, 0.2687, 0.7531], ["O", 0.0045, 0.5052, 0.7848], ["O", 0.8477, 0.1686, 0.6163], ["O", 0.3352, 0.1932, 0.9622], ["O", 0.3024, 0.6643, 0.803], ["Ca", 0.3213, 0.2592, 0.8715], ["Y", 0.1547, 0.984, 0.6415], ["O", 0.8289, 0.1701, 0.9609], ["O", 0.0058, 0.9875, 0.6726], ["Y", 0.9995, 0.6868, 0.7629], ["Ca", 0.4986, 0.8327, 0.9349], ["O", 0.2484, 0.2029, 0.7991], ["Ca", 0.1773, 0.2651, 0.6719], ["O", 0.8478, 0.0091, 0.7307], ["O", 0.6713, 0.3246, 0.9621], ["O", 0.4119, 0.4582, 0.6669], ["O", 0.8412, 0.4669, 0.8501], ["Y", 0.4355, 0.572, 0.8146], ["O", 0.096, 0.1975, 0.9186], ["Y", 0.4181, 0.8673, 0.8271], ["O", 0.3412, 0.1104, 0.7435], ["Y", 0.8502, 0.4594, 0.7067], ["O", 0.0837, 0.84, 0.9041], ["O", 0.6669, 0.2793, 0.9073], ["O", 0.6682, 0.8487, 0.9627], ["O", 0.2111, 0.7456, 0.7488], ["Y", 0.4333, 0.2017, 0.8118], ["Ca", 0.1869, 0.9972, 0.7068], ["Y", 0.4937, 0.6618, 0.6415], ["O", 0.4964, 0.4936, 0.9593], ["O", 0.8226, 0.1504, 0.8892], ["Ca", 0.248, 0.4268, 0.9358], ["O", 0.1912, 0.8418, 0.67], ["Ca", 0.5127, 0.2289, 0.7097], ["O", 0.2179, 0.7697, 0.8508], ["Y", 0.0702, 0.2196, 0.8108], ["O", 0.1691, 0.832, 0.6138], ["O", 0.7917, 0.7283, 0.8574], ["Y", 0.5649, 0.6082, 0.8789], ["Y", 0.7389, 0.8886, 0.7705], ["O", 0.8522, 0.6677, 0.9619], ["O", 0.9982, 0.7942, 0.7237], ["O", 0.4337, 0.1415, 0.8541], ["Y", 0.8472, 0.3358, 0.9353], ["O", 0.5252, 0.5083, 0.6153], ["O", 0.3421, 0.1394, 0.9074], ["Y", 0.2858, 0.9399, 0.8839], ["O", 0.6633, 0.7665, 0.6769], ["O", 0.8948, 0.0068, 0.8036], ["Ca", 0.8599, 0.0324, 0.9331], ["O", 0.3207, 0.1729, 0.6165], ["Y", 0.9824, 0.2434, 0.7228], ["Ca", 0.8858, 0.639, 0.8877], ["O", 0.655, 0.8022, 0.9071], ["O", 0.651, 0.677, 0.7969], ["O", 0.6795, 0.36, 0.6748], ["O", 0.6152, 0.0321, 0.845], ["O", 0.201, 0.8761, 0.9623], ["O", 0.3388, 0.8065, 0.9056], ["Y", 0.4927, 0.586, 0.7053], ["O", 0.0369, 0.4762, 0.7272], ["O", 0.6307, 0.3759, 0.7939], ["O", 0.6601, 0.8398, 0.6167]]}, "definitions": "The barrier for holes is the channel's valence edge less the insulator's, and that for electrons is the insulator's conduction edge less the channel's. By our own rule, the glass's valence edge passes over one filled level for every 20 anions, which in oxides usually puts it 0.2 to 0.7 eV under the highest, and with nitrogen can put it further. Its conduction edge passes over up to as many empty levels that are spread over fewer than ten atoms.", "run_times": ["r²SCAN and HSE06 on the channel's crystal (4 atoms): 11 s on 16 vCPUs (Intel Xeon).", "melt, quench and vibrations of the glass with PET-MAD, 6 runs (101 atoms): 851 to 2,012 s each on 4 vCPUs (AMD EPYC, Intel Xeon).", "r²SCAN relaxation of the glass in the DFT code, 6 runs (101 atoms): 153 to 250 s each on 16 vCPUs (AMD EPYC, Intel Xeon).", "levels of the glass in the DFT code, once with HSE06 and twice with dielectric-dependent PBE0, 6 runs (101 atoms): 224 to 438 s each on 16 vCPUs (AMD EPYC, Intel Xeon).", "melt and quench of the insulator on the channel with PET-MAD, 10 runs (285 atoms): 1,092 to 7,835 s each on 16 vCPUs (AMD EPYC, Intel Xeon).", "r²SCAN relaxation of the stack in the DFT code, 10 runs (375 atoms): 367 to 908 s each on 16 vCPUs (AMD EPYC, Intel Xeon)."]}